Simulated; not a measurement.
{"formula": "Sr6Rh5O15", "space_group": "R32", "property": "surface energy and band edges", "of": {"face": "(2 1 -3 1)", "terminations": ["O (out of RhO2), with Sr (out of SrO) at 0.51 Å, half a plane of O at 0.97 Å, Rh at 1.21 Å, SrO at 1.37 Å, RhO at 1.77 Å, 2 O at 1.97 Å and RhO2 at 2.46 Å beneath it as cut", "Sr, with SrO at 1.07 Å, half a plane of O at 1.22 Å, O at 1.33 Å, Rh at 1.54 Å, O (out of SrO) at 1.63 Å, O at 1.88 Å, RhO (out of RhO2) at 2.18 Å and SrO at 2.39 Å beneath it as cut"]}, "method": {"name": "r²SCAN on a slab, with HSE06 for the band edges that are marked so", "program": "dft", "known_error": "Magnets with a gap are untested, and on ten faces of other crystals ionisation energies were on average 0.8 eV too low in r²SCAN and 0.4 eV off in HSE06, and up to 1.7 and 1.1 too low."}, "notes": ["The slab was started in the crystal's magnetic order, and no other was tried at the face.", "The band edges given are the crystal's own.", "The surface stress is rough: in our test on one face of a metal, it went from 0.8 to 1.9 N/m with the mesh and the thickness.", "The moments are sizes, for each element's outermost atoms, however deep those lie. Each is within a sphere whose radius is about 0.4 of its atom's shortest bond, so a change in that bond at the face changes the value by that alone.", "The cut isn't flat, but goes round some atoms.", "The cut breaks 24.5 Sr–O (2.45 to 2.94 Å), 2.6 Rh–O (2.03 to 2.06 Å) and 0.9 Rh–Rh (2.54 Å) bonds per nm², for the two new faces together.", "The slab's two sides differ, so its energy and stress are their means, and any pair of numbers is in the order of the terminations.", "The slab's atoms weren't shaken in DFT, so any distortion that orders the orbitals at the face may have been missed. In our tests with a U on six faces whose ions have a choice of orbitals, shaking lowered two surface energies, by 12 and 23%.", "The slab is bare and stoichiometric. A learned potential (PET-OMat) chose its cut and starting positions, from which r²SCAN relaxed it, with its middle held. A reconstruction may have been missed.", "The remaining notes are on the crystal's structure and ground state.", "r²SCAN can choose the wrong magnetic order, or give one to a crystal that really has none."], "caution": "Some of these results are doubtful; see the notes after them.", "values": {"mean_surface_energy_J_per_m2": 1.12, "ionisation_energy_eV": [4.02, 3.01], "electron_affinity_eV": [3.72, 2.71], "ionisation_energy_hse06_eV": [4.83, 4.1], "electron_affinity_hse06_eV": [3.3, 2.56], "work_function_eV": [3.89, 2.88], "mean_tensile_surface_stress_averaged_over_directions_N_per_m": 1.1, "outer_atoms_move_out_from_slab_middle_A": [{"O": -0.15}, {"Sr": -0.3}], "moment_within_spheres_of_topmost_atoms_μB": [{"Rh": 0.19}, {"Rh": 0.47}], "their_moment_within_spheres_in_the_crystal_μB": [{"Rh": 0.19}, {"Rh": 0.28}]}, "structure": {"cell": {"a": 9.666, "c": 13.062}, "sites": [["Sr", "9d", 0.6443, 0, 0], ["Sr", "9e", 0.3187, 0, 0.5], ["Rh", "3a", 0, 0, 0], ["Rh", "6c", 0, 0, 0.2083], ["Rh", "6c", 0, 0, 0.4029], ["O", "9e", 0.8361, 0, 0.5], ["O", "18f", 0.0177, 0.1744, 0.6917], ["O", "18f", 0.043, 0.872, 0.1073]], "relaxed_in": "r²SCAN", "starting_structure": "a calculated one from the Materials Project", "slab": {"atoms": 156, "thickness_A": 18.5, "surface_cell": {"a": 7.08, "b": 16.24, "gamma": 95.1}}}, "ground_state": {"method": "r²SCAN", "program": "dft", "energy_above_hull_meV_per_atom": 0, "magnetic_order": "antiferromagnetic"}, "notes_on_the_results": {"notes": ["Relaxing moves O atoms by up to 1.2 Å, so the values are of a face that has rearranged, and may no longer end as it was cut.", "The slab has next to no gap. That may be because its faces have states of their own or charge passes between them, but also because its d or f electrons have filled other orbitals than in the crystal, so all its values are doubtful.", "HSE06 was run on a mesh that is coarse for a slab with no gap, so its band edges are less sure.", "Another cut of this face, which the learned potential puts about as low or lower, wasn't calculated to the end or failed a check.", "The remaining notes are on the crystal's structure and ground state.", "In its magnetic order, a distortion shifts atoms by up to 0.04 Å, which is averaged out in the structure that is given.", "Without a U, the gap in r²SCAN of a compound with moments on an open d shell can be several times too narrow.", "The ground state leaves out spin–orbit coupling, which is strong on Rh, and can change or remove the moments, and with them the order and any gap."]}, "run_times": {"this_property": ["The learned potential PET-OMat, first guess at the structure, which DFT may not use (52 atoms): 10 s on 4 vCPUs (Intel Xeon).", "The learned potential PET-OMat, screening and relaxations of candidate slabs, 7 runs: from 8 s (at most 96 atoms) to 5.2 min (at most 200 atoms, 8 faces) on 16 vCPUs, summing to 14 min.", "r²SCAN single point, 20 runs (spin-polarised): from 54 s (52 atoms, 9 k-points, cell with vacuum) to 32 min (104 atoms, 32 k-points, cell with vacuum) on 16 vCPUs (Intel Xeon), summing to 2.8 h.", "r²SCAN single point (52 atoms, 48 k-points, spin-polarised): 2.6 min on 4 vCPUs (Intel Xeon 6975P-C).", "r²SCAN single point, 5 runs (spin-polarised, cell with vacuum): from 11 min to 27 min (both of those: 156 atoms, 32 k-points) on 32 vCPUs, summing to 96 min.", "r²SCAN relaxation in a fixed cell, 7 runs (spin-polarised, cell with vacuum): from 4.2 min (52 atoms, 16 k-points, 8 steps) to 33 min (104 atoms, 18 k-points, 6 steps) on 16 vCPUs (Intel Xeon), summing to 1.7 h.", "r²SCAN relaxation in a fixed cell, 2 runs (18 k-points, spin-polarised, cell with vacuum): 24 min (104 atoms, 13 steps) and 43 min (156 atoms, 12 steps) on 32 vCPUs (Intel Xeon).", "r²SCAN single point with band energies, 4 runs (spin-polarised): from 20 s (52 atoms, 16 k-points, bands at 1 k-point) to 11 min (104 atoms, 16 k-points, bands at 20 k-points, cell with vacuum) on 16 vCPUs (Intel Xeon), summing to 23 min.", "r²SCAN single point with band energies (156 atoms, 32 k-points, bands at 17 k-points, spin-polarised, cell with vacuum): 31 min on 32 vCPUs (AMD EPYC).", "HSE06 single point with band energies (52 atoms, 8 k-points, bands at 1 k-point, spin-polarised): 97 s on 32 vCPUs (AMD EPYC).", "HSE06 single point, 2 runs (52 atoms, 9 k-points, spin-polarised, cell with vacuum): 6.6 to 6.7 min each on 16 vCPUs (Intel Xeon).", "HSE06 single point (104 atoms, 6 k-points, spin-polarised, cell with vacuum): 13 min on 32 vCPUs (AMD EPYC).", "r²SCAN single point, out of memory, 2 runs (260 atoms, 24 k-points, spin-polarised, cell with vacuum): 16 to 19 s each on 16 vCPUs (Intel Xeon).", "Together these used 197 vCPU-hours.", "These runs were for 7 cuts of its faces together."]}}